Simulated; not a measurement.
{"formula": "VO(SeO3)·H2O", "space_group": "P-1", "property": "electric field gradients and quadrupole couplings", "method": {"name": "r²SCAN+U+rVV10 (U = 1 eV on V)", "program": "dft", "known_error": "In our tests on 74 crystals, none a known magnet or with a U, 83 quadrupole couplings lay typically 10% from the measured ones, but small ones can be far off, and in four salts with nearly degenerate d orbitals Fe's Mössbauer splittings were mostly 1.6 to 3 times too large."}, "notes": ["The gradients are for atoms at rest. Vzz is the tensor's principal value of largest size. A coupling is the size of eQVzz/h, for the isotope's tabulated quadrupole moment Q (Stone, IAEA, INDC(NDS)-0833, 2021). A site's number counts its element's sites in the structure's order.", "The gradients are those of the magnetic state, whose order, uneven filling of the orbitals or slight distortion can give a site a gradient or an asymmetry that the structure's symmetry forbids. Where it makes a site's atoms differ, the largest is given. An NQR line leaves out the hyperfine field of that order, which would split it.", "Our tests had no ²H. Where water or a CH₃, NH₃ or NH₄ group turns, a measured coupling is an average, and can be far smaller.", "The remaining notes are on the crystal's structure and ground state.", "r²SCAN+U+rVV10 can choose the wrong magnetic order, or give one to a crystal that really has none.", "A U can give moments to a compound with one d electron that really has none, as it does the metal SrVO₃, and VO₂, whose ions really pair."], "caution": "The crystal's structure or ground state is in some doubt; see the notes after the results.", "structure": {"cell": {"a": 5.813, "b": 6.063, "c": 6.291, "alpha": 93.62, "beta": 101.24, "gamma": 116.15}, "sites": [["V", "2i", 0.2273, 0.2092, 0.1891], ["H", "2i", 0.312, 0.7973, 0.0496], ["H", "2i", 0.4777, 0.8892, 0.2939], ["Se", "2i", 0.1522, 0.308, 0.6596], ["O", "2i", 0.1105, 0.4016, 0.2103], ["O", "2i", 0.1273, 0.1111, 0.8585], ["O", "2i", 0.307, 0.1918, 0.5129], ["O", "2i", 0.3611, 0.92, 0.1788], ["O", "2i", 0.3976, 0.5776, 0.8065]], "relaxed_in": "r²SCAN+U+rVV10 (U = 1 eV on V)", "starting_structure": "a calculated one from the Materials Project"}, "values": {"sites": {"V": {"Vzz_1e21_V_per_m2": 1.48, "asymmetry": 0.06, "Vzz_axis": "at 18° to its shortest bond (to O)", "isotope": "51V", "quadrupole_coupling_size_MHz": 1.86, "highest_NQR_line_MHz": 0.399}, "H1": {"Vzz_1e21_V_per_m2": 3.95, "asymmetry": 0.14, "isotope": "2H", "quadrupole_coupling_size_MHz": 0.273, "highest_NQR_line_MHz": 0.214}, "H2": {"Vzz_1e21_V_per_m2": 3.53, "asymmetry": 0.16, "isotope": "2H", "quadrupole_coupling_size_MHz": 0.244, "highest_NQR_line_MHz": 0.193}, "Se": {"Vzz_1e21_V_per_m2": -35.8, "asymmetry": 0.12}, "O1": {"Vzz_1e21_V_per_m2": -3.5, "asymmetry": 0.35, "isotope": "17O", "quadrupole_coupling_size_MHz": 2.17, "highest_NQR_line_MHz": 0.635}, "O2": {"Vzz_1e21_V_per_m2": 13.1, "asymmetry": 0.53, "isotope": "17O", "quadrupole_coupling_size_MHz": 8.09, "highest_NQR_line_MHz": 2.31}, "O3": {"Vzz_1e21_V_per_m2": 13.1, "asymmetry": 0.36, "isotope": "17O", "quadrupole_coupling_size_MHz": 8.11, "highest_NQR_line_MHz": 2.37}, "O4": {"Vzz_1e21_V_per_m2": -15.8, "asymmetry": 0.64, "isotope": "17O", "quadrupole_coupling_size_MHz": 9.81, "highest_NQR_line_MHz": 2.76}, "O5": {"Vzz_1e21_V_per_m2": 14.3, "asymmetry": 0.3, "isotope": "17O", "quadrupole_coupling_size_MHz": 8.85, "highest_NQR_line_MHz": 2.61}}}, "ground_state": {"method": "r²SCAN+U+rVV10", "program": "dft", "energy_above_hull_meV_per_atom": 7, "magnetic_order": "antiferromagnetic", "kind_of_order_is_decided_in_this_method": false}, "notes_on_the_results": {"notes": ["By Löwdin's projections, V's d orbitals hold 3.24 electrons, and dxy + dx²−y² − (dxz + dyz)/2 − dz² is +0.25, with z along the axis of Vzz. These counts move charge from anions to cations, so they compare only between sites with like neighbours, and to about 0.03 electron. A positive imbalance makes Vzz more positive, but uneven p orbitals, which aren't counted, often outweigh it.", "The remaining notes are on the crystal's structure and ground state.", "The magnetic order is undecided, since the lowest states are too close to rank with confidence.", "The gap depends on the order: in r²SCAN+U+rVV10 and on the same k-points, another state, with a net moment of 1.0 μB per formula unit, has a gap that is 0.19 eV narrower.", "The electrons with a U may settle in several states, and this is the lowest that a search found in this cell."]}, "run_times": {"this_property": ["r²SCAN+U+rVV10 single point with electric field gradients (36 atoms, 108 k-points, spin-polarised): 81 s on 16 vCPUs (AMD EPYC).", "r²SCAN+U+rVV10 single point (36 atoms, 108 k-points, spin-polarised): 96 s on 16 vCPUs (AMD EPYC).", "Together these used 47 vCPU-minutes."]}}